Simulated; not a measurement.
{"formula": "Ca4Al2(CO3)(OH)12·5H2O", "space_group": "P1", "property": "Pockels effect", "method": {"name": "r²SCAN perturbation theory for χ⁽²⁾, the Raman tensors and the Born charges, and r²SCAN+rVV10 finite displacements for the vibrations at Γ, in a clamped cell at 0 K and at low optical frequency", "program": "The DFT code, with our own scripts for combining those by Veithen, Gonze and Ghosez's formula", "known_error": "In our tests on ten bulk crystals with gaps over 1.5 eV in r²SCAN, a main entry was typically 16% from the measured one and 0.6 to 1.3 times it, but three or four times off against films of AlN and GaN, and other entries were rougher."}, "notes": ["r is in Voigt's notation, with x along a and y in the plane of a and b. Symmetry gives the entries that aren't listed, and all change sign in the inverted crystal.", "Each largest value is over all polarisations of the light and directions of the field. The field's sense, which isn't given, is the one that makes r positive, and its parts' signs follow that.", "A field E changes the refractive index n by −n³rE/2.", "The groups that contain hydrogen are held in one orientation here. In a real crystal such groups often turn or are disordered, which can average their share of the effect away.", "The electrons' and the ions' parts are given for the six largest entries only.", "The remaining notes are on the crystal's structure and ground state.", "The gap in r²SCAN+rVV10 is typically 20 to 30% too narrow, by our tests."], "structure": {"cell": {"a": 5.716, "b": 8.35, "c": 9.65, "alpha": 65.93, "beta": 82.24, "gamma": 81.07}, "sites": [["Ca", "1a", 0, 0, 0], ["Ca", "1a", 0.0386, 0.239, 0.611], ["Ca", "1a", 0.5039, 0.5049, 0.4966], ["Ca", "1a", 0.5454, 0.7385, 0.1036], ["Al", "1a", 0.0262, 0.6182, 0.3017], ["Al", "1a", 0.5173, 0.1233, 0.8056], ["H", "1a", -0.0051, 0.5984, 0.8359], ["H", "1a", 0.0025, 0.6216, 0.5596], ["H", "1a", 0.0545, 0.6339, 0.0329], ["H", "1a", 0.0825, 0.2534, 0.121], ["H", "1a", 0.1911, 0.3427, 0.8411], ["H", "1a", 0.2098, 0.878, 0.2984], ["H", "1a", 0.2428, 0.1244, 0.3372], ["H", "1a", 0.2581, 0.6175, 0.7777], ["H", "1a", 0.312, 0.8334, 0.5721], ["H", "1a", 0.3459, 0.3963, 0.2669], ["H", "1a", 0.361, 0.8599, 0.8031], ["H", "1a", 0.4692, 0.4863, 0.9784], ["H", "1a", 0.5092, 0.1275, 0.2949], ["H", "1a", 0.5431, 0.1322, 0.5371], ["H", "1a", 0.4864, 0.1034, 0.0769], ["H", "1a", 0.5804, 0.7617, 0.6176], ["H", "1a", 0.6811, 0.3903, 0.8], ["H", "1a", 0.7212, 0.4089, 0.0355], ["H", "1a", 0.7095, 0.8374, 0.3437], ["H", "1a", 0.8377, 0.9098, 0.7586], ["H", "1a", 0.849, 0.3566, 0.308], ["H", "1a", 0.8803, 0.147, 0.2315], ["C", "1a", 0.9028, 0.945, 0.5038], ["O", "1a", 0.0891, 0.5498, 0.508], ["O", "1a", 0.1004, 0.006, 0.4983], ["O", "1a", 0.1538, 0.5522, 0.8683], ["O", "1a", 0.1774, 0.8315, 0.2277], ["O", "1a", 0.2075, 0.2311, 0.83], ["O", "1a", 0.3368, 0.5085, 0.2762], ["O", "1a", 0.3587, 0.1808, 0.2499], ["O", "1a", 0.3689, 0.9094, 0.8763], ["O", "1a", 0.4209, 0.7248, 0.6188], ["O", "1a", 0.4538, 0.1919, 0.5977], ["O", "1a", 0.5838, 0.053, 0.0117], ["O", "1a", 0.6257, 0.5186, 0.9755], ["O", "1a", 0.6662, 0.3372, 0.7303], ["O", "1a", 0.7158, 0.733, 0.3225], ["O", "1a", 0.7636, 0.0273, 0.3957], ["O", "1a", 0.8265, 0.0106, 0.7854], ["O", "1a", 0.8462, 0.8053, 0.6168], ["O", "1a", 0.8751, 0.4059, 0.378], ["O", "1a", 0.9253, 0.2227, 0.1223], ["O", "1a", 0.9588, 0.687, 0.0968]], "relaxed_in": "r²SCAN+rVV10", "starting_structure": "a measured one from the Crystallography Open Database"}, "values": {"largest_r_pm_per_V": 0.66, "largest_n3r_pm_per_V": 2.64, "largest_n3r_over_the_permittivity_along_the_field_pm_per_V": 0.4, "of_the_largest_r": {"light_polarised": "at θ = 48° from z and φ = −14° from x", "field": "at θ = 51° from z and φ = −102° from x", "electrons_part_pm_per_V": 0.15, "ions_part_pm_per_V": 0.51, "clamped_permittivity_along_the_field": 6.69, "vibrations_that_give_most": [{"frequency_cm-1": 72, "part_pm_per_V": 0.21, "kinetic_energy": "68% on O and 15% on Ca"}]}, "of_the_largest_n3r_over_the_permittivity": {"light_polarised": "at θ = 71° from z and φ = −151° from x", "field": "at θ = 45° from z and φ = 26° from x", "refractive_index": 1.592, "r_pm_per_V": 0.59, "electrons_part_pm_per_V": 0.26, "ions_part_pm_per_V": 0.33, "clamped_permittivity_along_the_field": 5.95}, "r_pm_per_V": {"r53": 0.43, "r11": -0.32, "r61": -0.3, "r12": -0.27, "r52": -0.26, "r22": -0.22, "r63": -0.15, "r43": 0.12, "r42": 0.12, "r32": -0.12, "r13": -0.12, "r33": 0.1, "r23": 0.08, "r31": 0.08, "r62": 0.07, "r51": -0.06, "r21": -0.04, "r41": -0.03}, "electrons_parts_pm_per_V": {"r53": 0.15, "r11": -0.26, "r61": -0.12, "r12": -0.11, "r52": -0.05, "r22": -0.01}, "ions_parts_pm_per_V": {"r53": 0.28, "r11": -0.06, "r61": -0.18, "r12": -0.15, "r52": -0.22, "r22": -0.21}, "refractive_indices_for_light_polarised": {"at θ = 65° from z and φ = 101° from x": 1.56, "at θ = 29° from z and φ = −48° from x": 1.589, "at θ = 77° from z and φ = −163° from x": 1.592}}, "ground_state": {"method": "r²SCAN+rVV10", "program": "dft", "energy_above_hull_meV_per_atom": 0, "magnetic_order": "none"}, "notes_on_the_results": {"notes": ["The electrons' response keeps r²SCAN's own gap, which is about 5.3 eV on its k-mesh, though a mesh can miss the band edges. The cell is clamped, as above its acoustic resonances, so the part that a piezoelectric strain adds is left out.", "An assumed error of 0.06 eV/Å² in the force constants could change the largest r by about 0.14 pm/V.", "The product n³r is largest for about the same light and field as r.", "An assumed error of 0.06 eV/Å² in the force constants could change the r in the largest n³r over the permittivity by about 0.08 pm/V."]}, "run_times": {"this_property": ["r²SCAN DFPT Raman tensors and χ⁽²⁾ with their ground state (49 atoms, 12 k-points, 36-point k-mesh for the density and further k-points of its own for the field's response): 4.1 min on 16 vCPUs (Intel Xeon).", "r²SCAN+rVV10 finite-difference Γ-point phonons with their ground state (49 atoms, 24 k-points): 32 min on 16 vCPUs (Intel Xeon).", "r²SCAN DFPT permittivity and Born charges with their ground state (49 atoms, 24 k-points, further k-points of its own for the field's response): 35 s on 16 vCPUs (Intel Xeon).", "Together these used 9.7 vCPU-hours."]}}